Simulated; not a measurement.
{"formula": "RbTi2Br8", "space_group": "P-1", "property": "magnetic ground state among collinear orders", "method": {"name": "r²SCAN+U+rVV10 (U = 1.4 eV on Ti)", "program": "dft", "known_error": "On oxides and halides with a U in our tests, it told rightly whether a magnet has a net moment or is an antiferromagnet in 158 of 184, missed measured ordered moments by 0.3 μB on average, and gave an order to 10 of 11 that really have none. Its competing phases and elements may have used any of our builds. Put on one zero, their energies agreed within 0.13 meV per atom in nine of ten, but about one magnetic run in fifty ended in another state."}, "notes": ["The moments are spins alone, and a site's is that within a sphere whose radius is about 0.4 of its atom's shortest bond.", "The polarisation is averaged over about 0.1 eV.", "A U can give moments to a compound with one d electron that really has none, as it does the metal SrVO₃, and VO₂, whose ions really pair.", "With a U, an order of the d orbitals can distort a crystal far more than it really does."], "caution": "Some of these results are doubtful; see the notes after them.", "structure": {"cell": {"a": 6.733, "b": 6.754, "c": 9.425, "alpha": 90.22, "beta": 90.66, "gamma": 119.33}, "sites": [["Rb", "1a", 0, 0, 0], ["Ti", "2i", 0.3341, 0.6693, 0.2547], ["Br", "2i", 0.0011, 0.6755, 0.3263], ["Br", "2i", 0.3183, 0.3253, 0.3246], ["Br", "2i", 0.3261, 0.0025, 0.6732], ["Br", "2i", 0.3351, 0.6706, 0.0003]], "relaxed_in": "r²SCAN+U+rVV10 (U = 1.4 eV on Ti)", "starting_structure": "a calculated one from the Alexandria database"}, "values": {"magnetic_order": "ferromagnetic", "kind_of_order_is_decided_in_this_method": false, "net_moment_μB_per_formula_unit": 1.0, "magnetisation_T": 0.031, "site_moments_μB": {"Ti": 0.48}, "spin_polarisation_at_fermi_level_percent": 100, "whole_band_gap_of_the_insulating_spin_eV": 3.54, "list_of_orders": [{"order": "parallel spins", "energy_meV_per_magnetic_atom": 0}, {"order": "spins opposed in all of the Ti–Ti pairs at 6.01 Å, all at 6.04 Å and all at 6.11 Å", "energy_meV_per_magnetic_atom": 1.0}, {"order": "spins opposed in all of the Ti–Ti pairs at 6.01 Å, none at 6.04 Å and none at 6.11 Å", "energy_meV_per_magnetic_atom": 1.7}, {"order": "spins opposed in none of the Ti–Ti pairs at 6.01 Å, all at 6.04 Å and none at 6.11 Å", "energy_meV_per_magnetic_atom": 2.3}]}, "ground_state": {"method": "r²SCAN+U+rVV10", "program": "dft", "energy_above_hull_meV_per_atom": 112}, "notes_on_the_results": {"notes": ["By their coarse meshes of k-points, the list's energies can be several meV off.", "The crystal's relaxation began in space group P-3m1 with 11 atoms in the primitive cell, and didn't keep that symmetry.", "The magnetic order is undecided, since the lowest states are too close to rank with confidence. One of them has opposed spins and no net moment, and the values are for another.", "This is the lowest state found from 22 collinear starts. The list's distances and energies, per Ti, are from rougher runs with fewer k-points, on the structure relaxed from parallel spins. With the full k-points, and relaxed only where that promised a gain, the best other state lies 1.0 meV per Ti higher. The list leaves out further states, from +2.3 up.", "The electrons with a U may settle in several states, and this is the lowest that a search found in this cell. The orbitals with a U have less symmetry than the starting structure, and the atoms were free to follow. A run that starts from free atoms' orbitals, with high parallel spins, ends instead in another metallic state. That lies 17 meV per atom above the lowest state that a search of the orbitals finds, with both on a starting guess that a learned potential had relaxed and DFT hadn't.", "The ground state's Fermi level lies less than 0.1 eV above a gap of about 2.1 eV, with 1 electron between them for every 11 atoms, and about 0.1 eV below a gap of about 0.7 eV, with 1 hole between them for every 11 atoms. It is a half-metal, with its gap in the minority spin.", "The crystal comes out as a metal with its U, which suits insulators: a U favours moments, and an order of charges or orbitals that would open a gap can be missed."]}}